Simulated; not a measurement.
{"series": "The resistance of the Σ85 (920)[001] symmetric tilt boundary in cubic conductors", "what_changes": "the conductor, and with it any crystal structure and the boundary's lowest form, such as which element lies on its plane", "about": "These values are gathered from the members' own records, and the series may have further members that aren't given here. A pair of members is compared in the methods that have both. The methods disagree on it if two put it in opposite orders, each by more than any stated margin, and it's otherwise too close to tell if one is within that margin. Signs are counted likewise. A percentage is null where the mean size is within the margin. Agreement between methods doesn't show that they're right.", "quantities": [{"quantity": "the specific resistance at 300 K, in fΩ m²", "methods_and_checks": ["Landauer transmission from plane-wave DFT, in r²SCAN, PBEsol and LAK (the meta-GGA of Lebeda, Aschebrock and Kümmel), across one flat, ordered boundary that r²SCAN relaxed from potentials' proposals. The resistance leaves out the perfect crystals' ballistic one. This method missed its lab check. As a share of what measured polycrystals show for each boundary crossed, which is itself uncertain by up to twofold, the median resistance of clean coincidence boundaries was about 90% in Al, 20% in Cu and 20% in Ni. Against less certain measurements it was about 50% in Au and 80% in Mo. Aluminium's coherent twin resisted 9 times as much as in its one measurement, in each of two programs. Earlier studies by this method missed too, as real boundaries in bulk metals resisted more than the calculated ones."], "members": [{"member": "Cu (fcc)", "r²SCAN": 0.122, "PBEsol": 0.121, "LAK": 0.126}, {"member": "Al (fcc)", "r²SCAN": 0.313, "PBEsol": 0.283, "LAK": 0.321}, {"member": "Rh (fcc)", "note": "In the transmission's longer slab r²SCAN leaves a force of 0.12 eV/Å on a relaxed atom.", "r²SCAN": 0.369, "PBEsol": 0.378, "LAK": 0.357}], "agreement": {"margin": 0.02, "all methods": {"on_each_member's_sign": {"agree": 3, "disagree": 0}, "on_each_pair's_order": {"agree": 3, "disagree": 0}}, "PBEsol against r²SCAN": {"on_each_member's_sign": {"agree": 3, "disagree": 0}, "on_each_pair's_order": {"agree": 3, "disagree": 0}, "mean_difference": -0.00733, "mean_absolute_difference_as_percent_of_the_mean_size": 5.0, "mean_absolute_difference_in_changes_between_members_as_percent_of_their_mean_size": 15.8}, "LAK against r²SCAN": {"on_each_member's_sign": {"agree": 3, "disagree": 0}, "on_each_pair's_order": {"agree": 3, "disagree": 0}, "mean_difference": 0.0, "mean_absolute_difference_as_percent_of_the_mean_size": 3.0, "mean_absolute_difference_in_changes_between_members_as_percent_of_their_mean_size": 8.1}}}]}